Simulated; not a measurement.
{"formula": "Yb2Ru3RhSi4", "space_group": "P-4m2", "property": "electric field gradients and quadrupole couplings", "method": {"name": "r²SCAN", "program": "dft", "known_error": "In our tests on 74 crystals, none a known magnet or with a U, 83 quadrupole couplings lay typically 10% from the measured ones, but small ones can be far off, and in four salts with nearly degenerate d orbitals Fe's Mössbauer splittings were mostly 1.6 to 3 times too large."}, "notes": ["The gradients are for atoms at rest. Vzz is the tensor's principal value of largest size. A coupling is the size of eQVzz/h, for the isotope's tabulated quadrupole moment Q (Stone, IAEA, INDC(NDS)-0833, 2021). A site's number counts its element's sites in the structure's order.", "Spin–orbit coupling is left out, which can move the gradients at and beside Yb. In our tests it moved some heavy elements' by next to nothing, and Bi's in Bi₂Se₃ by over half.", "The gradients are those of the magnetic state, whose order, uneven filling of the orbitals or slight distortion can give a site a gradient or an asymmetry that the structure's symmetry forbids. Where it makes a site's atoms differ, the largest is given. An NQR line leaves out the hyperfine field of that order, which would split it.", "The remaining notes are on the crystal's structure and ground state.", "r²SCAN binds trivalent Yb too weakly, by about 0.6 eV for each Yb atom beyond its usual error, and divalent YbCl₂ by 0.4, in our tests against measurement. It also puts Yb's filled 4f levels too high, which narrows the gap of a compound of divalent Yb or closes it."], "caution": "Some of these results are doubtful; see the notes after them.", "structure": {"cell": {"a": 4.13, "c": 9.647}, "sites": [["Yb", "2g", 0, 0.5, 0.2473], ["Ru", "1a", 0, 0, 0], ["Ru", "1b", 0.5, 0.5, 0], ["Ru", "1c", 0.5, 0.5, 0.5], ["Rh", "1d", 0, 0, 0.5], ["Si", "2g", 0, 0.5, 0.6205], ["Si", "2g", 0, 0.5, 0.8825]], "relaxed_in": "r²SCAN", "starting_structure": "a guess, made by putting other elements into another crystal's structure, and relaxing or resizing it with learned potentials"}, "values": {"sites": {"Yb": {"Vzz_1e21_V_per_m2": null}, "Ru1": {"Vzz_1e21_V_per_m2": 7.77, "asymmetry": 0.0, "Vzz_axis": "along c", "isotope": "101Ru", "quadrupole_coupling_size_MHz": 86.4, "highest_NQR_line_MHz": 25.9}, "Ru2": {"Vzz_1e21_V_per_m2": 7.72, "asymmetry": 0.0, "Vzz_axis": "along c", "isotope": "101Ru", "quadrupole_coupling_size_MHz": 85.9, "highest_NQR_line_MHz": 25.8}, "Ru3": {"Vzz_1e21_V_per_m2": 1.71, "asymmetry": 0.0, "Vzz_axis": "along c", "isotope": "101Ru", "quadrupole_coupling_size_MHz": 19.0, "highest_NQR_line_MHz": 5.7}, "Rh": {"Vzz_1e21_V_per_m2": 3.69, "asymmetry": 0.0}, "Si1": {"Vzz_1e21_V_per_m2": -1.52, "asymmetry": 0.93}, "Si2": {"Vzz_1e21_V_per_m2": 2.48, "asymmetry": 0.04}}}, "ground_state": {"method": "r²SCAN", "program": "dft", "energy_above_hull_meV_per_atom": 3, "magnetic_order": "ferromagnetic", "kind_of_order_is_decided_in_this_method": false}, "notes_on_the_results": {"notes": ["In 10²¹ V/m², Vzz comes out as −13.7 (asymmetry 0.34) at Yb. That isn't given as a value, since the f shell may be partly filled, and this calculation can't be relied on for which of its orbitals are filled.", "By Löwdin's projections, Ru1's d orbitals hold 7.56 electrons, and dxy + dx²−y² − (dxz + dyz)/2 − dz² is −0.13, with z along the axis of Vzz; Ru2's d orbitals hold 7.56 electrons, and dxy + dx²−y² − (dxz + dyz)/2 − dz² is −0.15, with z along the axis of Vzz; Ru3's d orbitals hold 7.55 electrons, and dxy + dx²−y² − (dxz + dyz)/2 − dz² is −0.20, with z along the axis of Vzz. These counts move charge from anions to cations, so they compare only between sites with like neighbours, and to about 0.03 electron. A positive imbalance makes Vzz more positive, but uneven p orbitals, which aren't counted, often outweigh it.", "At Rh, Si1 and Si2, a coarser mesh of k-points may change the gradient by up to a quarter, or by 0.04 × 10²¹ V/m² where it is small.", "Where the asymmetry is near 1, Vzz's sign and axis say little.", "The remaining notes are on the crystal's structure and ground state.", "The magnetic order is undecided, since the lowest states are too close to rank with confidence. DFT often gives a metal weak moments that the real one lacks, so this one's may not be real.", "Spin–orbit coupling takes the ground state's density of states at the Fermi level from 1.12 to 1.38 per eV per atom. So large a change may come from a sharp peak, and is then unreliable.", "Spin–orbit coupling takes the ground state's largest spin moment from 0.34 to 0.22 μB."]}, "run_times": {"this_property": ["r²SCAN single point with electric field gradients, 2 runs (10 atoms, spin-polarised): 2.2 min (1,152 k-points) and 5.3 min (2,352 k-points) on 16 vCPUs (Intel Xeon).", "r²SCAN single point (10 atoms, 576 k-points, spin-polarised): 2.4 min on 16 vCPUs (Intel Xeon).", "Together these used 2.6 vCPU-hours."]}}